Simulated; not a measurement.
{"property": "core-level binding energies and their shifts (XPS)", "surface": "α-cristobalite SiO₂(101) with 4.9 single silanols per nm²", "species": "Nb(NtBu)(NEt2)3 ((tert-butylimido)tris(diethylamido)niobium), after a reaction on the surface. It has become C16H41N4Nb (with H2 from the slab, bonded to the surface's O). Within the slab 2 O–H bonds opened.", "structure_from": "r²SCAN+rVV10 in our DFT code relaxed it, after a search with a learned potential. That search was for the whole adsorbate and met this product on the way, so other products may lie lower, and the barrier to it wasn't calculated. In that functional it lies at -2.26 eV from the clean slab and the free adsorbate.", "series": ["Core levels of the products of the adsorption of compounds of Nb on α-cristobalite SiO₂(101) with 4.9 single silanols per nm², changing the ligands", "Core levels of the products of the adsorption of Nb(NtBu)(NEt2)3 on the metals, nitrides and oxides that meet in selective deposition, changing the surface"], "slab": "The slab was cut from the bulk crystal, with two sheets of tetrahedra. Its lowest layers are held at the bulk's places, and their cut bonds are capped with H. Its top was annealed with the learned potential PET-MAD-S 1.6, and r²SCAN+rVV10 then chose among several forms. Here its cell has 64 O, 32 Si, 55 H, Nb, 16 C and 4 N in all, on 1.63 nm², which makes 0.61 of the added species per nm².", "definition": "A binding energy is the energy that takes one electron out of that atom's core shell, with the other electrons relaxed and the nuclei held, as in the main line of an X-ray photoelectron spectrum (XPS). It counts from the clean face's vacuum level, with the substrate's own lines held where they are on the clean face, as spectra are aligned in practice. A measured spectrum counts from the sample's Fermi level, and so lies several eV lower, so it's the distances between the lines here, the substrate's included, that compare with one. A shift is this line less the other, so that a positive one is a higher binding energy. Its initial-state part is the change in the depth of the shell's Kohn–Sham level without a hole, and its final-state part is the rest, which is negative where the hole is better screened. Satellites, multiplets and vibrations are left out.", "method": "Plane-wave PAW DFT in VASP 6.6.1, in r²SCAN, HSE06 and PBEsol, all on that one structure, with a cutoff of 450 eV, real-space projectors, Gaussian smearing of 0.05 eV, the Γ point, and the Coulomb kernel cut off across the vacuum. The PAW files are O, Si_GW, H, Nb_sv, C and N_GW. Each energy is the difference of two self-consistent total energies, with and without the hole (ΔSCF). The hole is spherical and has no spin, and the rest of the core is frozen. The runs have no spin. The electron leaves the slab. Our own classical correction turns the thin slab, with a hole in every cell, into a thick solid with one hole. It treats the hole as a charge in a layered dielectric (after Komsa and Pasquarello, Phys. Rev. Lett. 110, 095505, 2013), whose permittivity is the slab's own answer to a field in r²SCAN. With a hole the bands' fillings are held, with few or no empty bands, so VASP's warnings of too few bands and of their order are expected. The energy is minimised until a step gains under 3 meV, or for at most 16 steps (twice, if those still gain over 30), in PBEsol from the ground state's orbitals, and then in each other functional from the last one's. That aims at the state which grows out of the ground state, though where the hole pulls an empty level down, electrons can drift into it. Charges are Bader's, from critic2, and count the hole's own. They're only a rough guide to a shift, since a hole makes its atom's basin swell, and the border between two atoms of one element moves easily. So a species' gain of Bader electrons overstates what the hole draws from the slab, most of all where its atom is bonded to the surface. A bond here is a distance within about 0.4 Å of the sum of two covalent radii.", "scale": "The calculation gives only differences, so each functional is made to match one measured line of each element, which no shift depends on: Nb 3d5/2 at 202.3 eV from the Fermi level in niobium (as given by the X-Ray Data Booklet), with HSE06 made to match r²SCAN on NbCl5 gas instead; N 1s at 405.52 eV in NH3 gas (as given by Jana and Herbert, 2023); C 1s at 290.84 eV in CH4 gas (as given by Wang and Chong, 2025); O 1s at 539.9 eV in H2O gas (as given by Ozaki et al., 2016); Si 2p3/2 at 107.1 eV in SiH4 gas (our estimate from the 107.3 eV that Ozaki et al., 2016 give for Si 2p, which we take for the doublet's centre). ", "known_errors": "Our lab check was on OH, water and small molecules on oxides, half of them on TiO₂. r²SCAN missed 14 measured shifts between two lines of one element in one sample by 0.30 eV on average, or 11% of their mean size (HSE06 by 0.31 eV and PBEsol by 0.29 eV), and by 1.1 at most, and had the right sign in 14 of the 14 of 0.2 eV or more. It missed 4 distances between lines of unlike elements by 0.34 eV on average, or 0.16% (HSE06 by 0.26 eV and PBEsol by 0.53 eV), and by 0.5 at most. That met our own marks. It had no case like this one, with such a species on this sort of substrate, so these values' errors may be larger. A transition metal's own line in a compound is less sure: r²SCAN missed 6 measured shifts of Ti, Cr, Fe and Co between gases by 0.45 eV on average, or 18% (HSE06 by 0.30 eV). The scale of Nb is set in a metallic crystal, and carries over to other materials less well. On such scales r²SCAN's binding energies of gases were off from measurements by -0.1 to +0.1 eV for Sn, -1.2 to -0.3 eV for Ti, -1.1 to -0.3 eV for Cr, +0.3 to +0.4 eV for Fe and +0.2 to +0.9 eV for Co (at most 0.3%), and no other element was tested. A distance between such a line and another element's has that error too, and shifts between like compounds should be surer. On the molecules by which we chose the PAW files, r²SCAN's shifts differed on average from those of all-electron PySCF, whose whole core relaxes, by 0.12 eV for Nb (5%; 2 molecules; 0.08 eV in the final-state part alone), 0.04 eV for N (1%; 8 molecules; 0.02 eV in the final-state part alone), 0.05 eV for C (1%; 10 molecules; 0.03 eV in the final-state part alone), 0.03 eV for O (2%; 8 molecules; 0.05 eV in the final-state part alone) and 0.18 eV for Si (7%; 6 molecules; 0.11 eV in the final-state part alone). In tests on a few insulators and semiconductors, a line moved by 0.03 eV on average and 0.16 at most with the holes twice as far apart, at the same coverage (21 holes, in PBEsol); by 0.03 eV on average and 0.10 at most with a thicker slab (9 holes, in PBEsol); by 0.01 eV on average and 0.08 at most with a finer k-mesh (15 holes, in PBEsol); by 0.03 eV on average and 0.13 at most with a cutoff of 600 eV and exact projectors (9 holes, in r²SCAN). Between our thin slabs of one compound, the distance of the substrate's own lines from each other varies by up to about 0.4 eV (0.7 in SrTiO₃). No shift of a surface species from a free molecule was checked against measurements, and such a one also has the error of the face's vacuum level. The lines are for this coverage, and include the field of the species in the other cells. In three PBEsol tests outside metals, a quarter of the coverage moved a line by 0.14 to 0.37 eV, or 14 to 27% of the species' change to the vacuum level. A line also depends on its structure: bonds 0.02 Å shorter moved one molecule's Hf 4f by 0.22 eV.", "substrate": {"about": "Its own lines are of a hole on one atom near the clean slab's middle, which is only 4 Å under its outermost atoms, moved by their initial-state shifts to the mean of that element's atoms there.", "binding_energy_eV": {"Si 2p3/2": {"r²SCAN": 108.64, "HSE06": 108.69, "PBEsol": 108.4}, "O 1s": {"r²SCAN": 537.97, "HSE06": 537.95, "PBEsol": 537.94}}, "electronic_permittivity_in_the_slab's_middle_in_r²SCAN": 2.2, "change_of_the_vacuum_level_from_the_clean_face's_in_r²SCAN_eV": -1.3}, "lines": [{"line": "Nb 3d5/2", "atom": "Nb1", "which_is": "Nb in C16H41N4Nb, bonded to 4 N, and to O of the surface", "atoms_like_it_with_itself": 1, "bond_lengths_ang": {"N": [1.75, 2.01, 2.29, 2.38], "surface O": [2.01]}, "height_over_the_clean_face's_outermost_heavy_atom_ang": 1.9, "binding_energy_eV": {"r²SCAN": 211.41, "HSE06": 211.34, "PBEsol": 210.96}, "shifts": [{"from": "free Nb(NtBu)(NEt2)3's Nb bonded to 4 N", "eV": {"r²SCAN": 1.7, "HSE06": 1.73, "PBEsol": 1.59}, "initial-state_part_in_r²SCAN_eV": 2.21, "final-state_part_in_r²SCAN_eV": -0.51}], "in_r²SCAN": {"bader_charge_without_and_with_the_hole_e": [2.4, 2.2], "species'_gain_of_bader_electrons_with_the_hole": 0.2, "correction_for_the_hole's_images_already_included_eV": 2.3}}, {"line": "N 1s", "atom": "N2", "which_is": "N in C16H41N4Nb, bonded to H, 2 C and Nb", "atoms_like_it_with_itself": 1, "bond_lengths_ang": {"H": [1.06], "C": [1.48, 1.5], "Nb": [2.29]}, "hydrogen_bonds": ["donated to O, 1.66 Å from the H"], "height_over_the_clean_face's_outermost_heavy_atom_ang": 1.9, "binding_energy_eV": {"r²SCAN": 404.75, "HSE06": 404.89, "PBEsol": 404.82}, "shifts": [{"from": "free Nb(NtBu)(NEt2)3's N bonded to 2 C and Nb (the mean of 3 such atoms, at 402.66 eV in r²SCAN, which lie from 402.56 to 402.83)", "eV": {"r²SCAN": 2.09, "HSE06": 2.17, "PBEsol": 1.97}, "initial-state_part_in_r²SCAN_eV": 2.18, "final-state_part_in_r²SCAN_eV": -0.09}], "in_r²SCAN": {"bader_charge_without_and_with_the_hole_e": [-1.24, -1.21], "species'_gain_of_bader_electrons_with_the_hole": 0.12, "correction_for_the_hole's_images_already_included_eV": 2.26}}, {"line": "N 1s", "atom": "N3", "which_is": "N in C16H41N4Nb, bonded to H, 2 C and Nb", "atoms_like_it_with_itself": 1, "bond_lengths_ang": {"H": [1.02], "C": [1.49, 1.49], "Nb": [2.38]}, "hydrogen_bonds": ["donated to O, 2.27 Å from the H"], "height_over_the_clean_face's_outermost_heavy_atom_ang": 1.5, "binding_energy_eV": {"r²SCAN": 405.53, "HSE06": 405.64, "PBEsol": 405.55}, "shifts": [{"from": "free Nb(NtBu)(NEt2)3's N bonded to 2 C and Nb (the mean of 3 such atoms, at 402.66 eV in r²SCAN, which lie from 402.56 to 402.83)", "eV": {"r²SCAN": 2.87, "HSE06": 2.93, "PBEsol": 2.71}, "initial-state_part_in_r²SCAN_eV": 2.81, "final-state_part_in_r²SCAN_eV": 0.06}], "in_r²SCAN": {"bader_charge_without_and_with_the_hole_e": [-1.18, -1.2], "species'_gain_of_bader_electrons_with_the_hole": 0.08, "correction_for_the_hole's_images_already_included_eV": 2.25}}, {"line": "C 1s", "atom": "C4", "which_is": "C in C16H41N4Nb, bonded to 2 H, N and C", "atoms_like_it_with_itself": 1, "bond_lengths_ang": {"H": [1.08, 1.09], "N": [1.5], "C": [1.51]}, "height_over_the_clean_face's_outermost_heavy_atom_ang": 1.2, "binding_energy_eV": {"r²SCAN": 290.84, "HSE06": 290.91, "PBEsol": 290.8}, "shifts": [{"from": "free Nb(NtBu)(NEt2)3's C bonded to 2 H, N and C (the mean of 6 such atoms, at 290.81 eV in r²SCAN, which lie from 290.62 to 291.10)", "eV": {"r²SCAN": 0.03, "HSE06": 0.07, "PBEsol": -0.03}, "initial-state_part_in_r²SCAN_eV": 0.68, "final-state_part_in_r²SCAN_eV": -0.65}], "in_r²SCAN": {"bader_charge_without_and_with_the_hole_e": [0.32, -0.8], "species'_gain_of_bader_electrons_with_the_hole": 0.08, "correction_for_the_hole's_images_already_included_eV": 2.23}}, {"line": "C 1s", "atom": "C5", "which_is": "C in C16H41N4Nb, bonded to 2 H, N and C", "atoms_like_it_with_itself": 5, "bond_lengths_ang": {"H": [1.09, 1.1], "N": [1.46], "C": [1.53]}, "height_over_the_clean_face's_outermost_heavy_atom_ang": 5.0, "binding_energy_eV": {"r²SCAN": 291.56, "HSE06": 291.62, "PBEsol": 291.53}, "shifts": [{"from": "free Nb(NtBu)(NEt2)3's C bonded to 2 H, N and C (the mean of 6 such atoms, at 290.81 eV in r²SCAN, which lie from 290.62 to 291.10)", "eV": {"r²SCAN": 0.75, "HSE06": 0.77, "PBEsol": 0.7}, "initial-state_part_in_r²SCAN_eV": 1.3, "final-state_part_in_r²SCAN_eV": -0.55}], "in_r²SCAN": {"bader_charge_without_and_with_the_hole_e": [0.4, -0.74], "species'_gain_of_bader_electrons_with_the_hole": 0.12, "range_of_the_like_atoms'_initial-state_shifts_from_this_one_eV": [-0.16, 0.2], "correction_for_the_hole's_images_already_included_eV": 2.45}}, {"line": "N 1s", "atom": "N6", "which_is": "N in C16H41N4Nb, bonded to C and Nb", "atoms_like_it_with_itself": 1, "bond_lengths_ang": {"C": [1.45], "Nb": [1.75]}, "height_over_the_clean_face's_outermost_heavy_atom_ang": 2.4, "binding_energy_eV": {"r²SCAN": 403.07, "HSE06": 403.2, "PBEsol": 403.22}, "shifts": [{"from": "free Nb(NtBu)(NEt2)3's N bonded to C and Nb", "eV": {"r²SCAN": 1.45, "HSE06": 1.48, "PBEsol": 1.38}, "initial-state_part_in_r²SCAN_eV": 1.91, "final-state_part_in_r²SCAN_eV": -0.46}], "in_r²SCAN": {"bader_charge_without_and_with_the_hole_e": [-1.16, -1.07], "species'_gain_of_bader_electrons_with_the_hole": 0.15, "correction_for_the_hole's_images_already_included_eV": 2.29}}, {"line": "N 1s", "atom": "N7", "which_is": "N in C16H41N4Nb, bonded to 2 C and Nb", "atoms_like_it_with_itself": 1, "bond_lengths_ang": {"C": [1.46, 1.46], "Nb": [2.01]}, "height_over_the_clean_face's_outermost_heavy_atom_ang": 3.7, "binding_energy_eV": {"r²SCAN": 403.81, "HSE06": 403.88, "PBEsol": 403.97}, "shifts": [{"from": "free Nb(NtBu)(NEt2)3's N bonded to 2 C and Nb (the mean of 3 such atoms, at 402.66 eV in r²SCAN, which lie from 402.56 to 402.83)", "eV": {"r²SCAN": 1.16, "HSE06": 1.16, "PBEsol": 1.12}, "initial-state_part_in_r²SCAN_eV": 1.78, "final-state_part_in_r²SCAN_eV": -0.62}], "in_r²SCAN": {"bader_charge_without_and_with_the_hole_e": [-1.21, -1.18], "species'_gain_of_bader_electrons_with_the_hole": 0.15, "correction_for_the_hole's_images_already_included_eV": 2.34}}, {"line": "C 1s", "atom": "C8", "which_is": "C in C16H41N4Nb, bonded to N and 3 C", "atoms_like_it_with_itself": 1, "bond_lengths_ang": {"N": [1.45], "C": [1.53, 1.53, 1.53]}, "height_over_the_clean_face's_outermost_heavy_atom_ang": 2.6, "binding_energy_eV": {"r²SCAN": 291.6, "HSE06": 291.71, "PBEsol": 291.66}, "shifts": [{"from": "free Nb(NtBu)(NEt2)3's C bonded to N and 3 C", "eV": {"r²SCAN": 0.78, "HSE06": 0.8, "PBEsol": 0.71}, "initial-state_part_in_r²SCAN_eV": 1.31, "final-state_part_in_r²SCAN_eV": -0.53}], "in_r²SCAN": {"bader_charge_without_and_with_the_hole_e": [0.42, -0.67], "species'_gain_of_bader_electrons_with_the_hole": 0.1, "correction_for_the_hole's_images_already_included_eV": 2.3}}, {"line": "C 1s", "atom": "C9", "which_is": "C in C16H41N4Nb, bonded to 3 H and C", "atoms_like_it_with_itself": 9, "bond_lengths_ang": {"H": [1.09, 1.09, 1.09], "C": [1.52]}, "height_over_the_clean_face's_outermost_heavy_atom_ang": 1.6, "binding_energy_eV": {"r²SCAN": 290.62, "HSE06": 290.66, "PBEsol": 290.57}, "shifts": [{"from": "free Nb(NtBu)(NEt2)3's C bonded to 3 H and C (the mean of 6 such atoms, at 289.97 eV in r²SCAN, which lie from 289.88 to 290.10)", "eV": {"r²SCAN": 0.65, "HSE06": 0.66, "PBEsol": 0.58}, "initial-state_part_in_r²SCAN_eV": 1.14, "final-state_part_in_r²SCAN_eV": -0.49}], "in_r²SCAN": {"bader_charge_without_and_with_the_hole_e": [-0.01, -1.12], "species'_gain_of_bader_electrons_with_the_hole": 0.06, "range_of_the_like_atoms'_initial-state_shifts_from_this_one_eV": [-0.43, 0.34], "correction_for_the_hole's_images_already_included_eV": 2.24}}, {"line": "O 1s", "atom": "O10", "which_is": "surface O bonded to Si, and to Nb of the species", "atoms_like_it_with_itself": 1, "bond_lengths_ang": {"Si": [1.61], "species Nb": [2.01]}, "height_over_the_clean_face's_outermost_heavy_atom_ang": -0.1, "binding_energy_eV": {"r²SCAN": 536.43, "HSE06": 536.44, "PBEsol": 536.47}, "shifts": [{"from": "the substrate's own line", "eV": {"r²SCAN": -1.54, "HSE06": -1.51, "PBEsol": -1.47}, "initial-state_part_in_r²SCAN_eV": -0.52, "final-state_part_in_r²SCAN_eV": -1.02}], "in_r²SCAN": {"bader_charge_without_and_with_the_hole_e": [-1.47, -0.85], "correction_for_the_hole's_images_already_included_eV": 2.19}}, {"line": "O 1s", "atom": "O11", "which_is": "surface O bonded to Si", "atoms_like_it_with_itself": 1, "bond_lengths_ang": {"Si": [1.57]}, "hydrogen_bonds": ["accepted from O, 1.65 Å from the H", "accepted from N, 1.66 Å from the H"], "height_over_the_clean_face's_outermost_heavy_atom_ang": 0.0, "binding_energy_eV": {"r²SCAN": 535.06, "HSE06": 535.0, "PBEsol": 535.2}, "shifts": [{"from": "the substrate's own line", "eV": {"r²SCAN": -2.92, "HSE06": -2.95, "PBEsol": -2.74}, "initial-state_part_in_r²SCAN_eV": -2.23, "final-state_part_in_r²SCAN_eV": -0.69}], "in_r²SCAN": {"bader_charge_without_and_with_the_hole_e": [-1.53, -0.86], "correction_for_the_hole's_images_already_included_eV": 2.15}}], "agreement_of_the_functionals": {"shifts_whose_sign_they_agree_on": 10, "shifts_whose_sign_they_disagree_on": 0, "other_shifts_within_0.1_eV_of_zero_in_one_or_more": 1, "their_mean_span": "0.12 eV, or 8% of the shifts' mean size"}, "clean_face's_top_atoms'_binding_energies_in_r²SCAN_eV": ["O bonded to H and Si, 0.3 Å deep: 538.52", "O bonded to 2 Si, 1.3 Å deep: 538.13", "O bonded to 2 Si, 1.9 Å deep: 538.04", "O bonded to 2 Si, 2.9 Å deep: 537.98"], "structure": {"about": "In Å, with z along the outward normal. The atoms with lines are numbered, and the rest of the species and the slab's nearest atoms follow.", "cell_ang": [[12.857, 0.0, 0.0], [-2.052, 12.692, 0.0], [0.0, 0.0, 25.0]], "atoms": ["Nb1 0.00 0.00 0.00", "N2 0.52 2.23 -0.07", "N3 0.25 -2.32 -0.47", "C4 1.79 2.56 -0.78", "C5 0.34 -0.29 3.08", "N6 -1.68 0.02 0.51", "N7 0.96 -0.24 1.75", "C8 -3.12 0.09 0.68", "C9 1.67 -4.42 -0.38", "O10 0.10 0.03 -2.00", "O11 -0.69 3.72 -1.92", "H 0.37 -2.28 -1.48", "H -0.16 2.64 -0.77", "C -3.64 1.29 -0.13", "C -3.46 0.24 2.16", "C -3.78 -1.18 0.14", "H -3.22 2.23 0.22", "H -3.37 1.17 -1.18", "H -4.73 1.34 -0.05", "H -3.03 1.15 2.59", "H -3.09 -0.62 2.73", "H -4.54 0.29 2.29", "H -3.52 -1.33 -0.91", "H -4.86 -1.07 0.20", "H -3.49 -2.05 0.71", "C 3.14 0.54 2.74", "C 2.41 -0.39 1.77", "C 0.66 -1.55 3.88", "H 2.95 0.27 3.78", "H 2.83 1.58 2.60", "H 4.21 0.49 2.56", "H 2.69 -1.42 2.03", "H 2.79 -0.24 0.75", "H -0.73 -0.20 2.94", "H 0.66 0.58 3.66", "H 1.72 -1.64 4.12", "H 0.37 -2.45 3.33", "H 0.11 -1.54 4.82", "C -1.05 3.24 1.58", "C 0.38 3.08 1.14", "C 3.08 2.60 0.03", "H -1.65 3.70 0.78", "H -1.49 2.28 1.83", "H -1.10 3.89 2.46", "H 0.79 4.07 0.90", "H 0.99 2.65 1.94", "H 1.88 1.85 -1.59", "H 1.64 3.55 -1.22", "H 3.38 1.62 0.40", "H 3.03 3.30 0.86", "H 3.87 2.94 -0.64", "C 1.47 -2.98 0.06", "C -0.97 -3.15 -0.25", "C -1.28 -3.38 1.21", "H 1.59 -4.54 -1.46", "H 0.95 -5.10 0.09", "H 2.67 -4.75 -0.09", "H 1.44 -2.90 1.14", "H 2.32 -2.38 -0.29", "H -1.79 -2.64 -0.75", "H -0.84 -4.12 -0.75", "H -0.50 -3.96 1.71", "H -1.39 -2.43 1.74", "H -2.21 -3.94 1.30", "Si -0.10 4.36 -3.23", "Si -0.10 -0.46 -3.52", "H -2.33 3.60 -2.11", "O 2.54 2.03 -3.72", "O 0.69 -1.88 -3.69", "O 3.62 0.30 -1.99", "O -4.17 -1.00 -3.25", "O -0.44 -4.25 -3.27", "O -1.96 -6.06 -1.98", "O 2.09 -3.99 -3.93", "O -1.27 5.35 -3.83", "O 3.88 -2.88 -2.29", "O -2.96 1.34 -3.80", "O -3.32 3.56 -2.33", "O 1.23 5.34 -3.16", "O 0.48 0.61 -4.59", "O 0.29 3.26 -4.40", "O -1.63 -0.86 -3.89", "Si 3.83 1.12 -3.39", "H 3.66 -0.66 -2.08", "O -5.72 -2.81 -1.96", "Si 0.61 -3.41 -4.19", "Si -1.70 -5.27 -3.38", "O 5.11 2.10 -3.25"]}, "run_times": ["the ground state of a slab in VASP, in PBEsol and then r²SCAN and then HSE06, with its answer to a field (172 atoms): 2,787 s on 16 vCPUs (AMD EPYC).", "a core hole of a slab in VASP, in PBEsol and then r²SCAN and then HSE06, 11 runs (172 atoms): 1,013 to 1,665 s each on 16 vCPUs (AMD EPYC, Intel Xeon)."]}